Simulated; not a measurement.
{"material": "amorphous SiO₂/largely crystalline HfO₂ with an oxide layer of 75% Zr and 25% Nd", "family": "dipole layers between amorphous silica and largely crystalline hafnia", "design": {"dopant": "Zr", "codopant": "Nd", "share": 25}, "added_cations_1e14_per_cm2": {"Nd": 1.81, "Zr": 5.44}, "method": "Learned potentials made this structure. NEP89 quenched the two films, and PET-MAD relaxed them, and then, with every mass set to 25 u, melted the middle of the stack at 5000 K, held it at 3200 K for 4.5 ps, cooled it to 1400 K in 9 ps and then to 100 K, and relaxed it. r²SCAN in our DFT code at 500 eV (PAW, Γ point, dipole correction) then relaxed it for up to 12 steps, towards 0.12 eV/Å. Atoms tagged 0 stayed where the potentials put them, and those tagged 2 moved as one body. The undoped stacks' and crystalline oxides' values were calculated beforehand in our DFT code, with the same PAW files. A threshold shift is the vacuum step of a blank, which is the same stack with a layer of HfO₂, less this stack's. The learned potential is poor for open 4f shells, so it melted La in place of Nd, and only the DFT relaxation tells the two apart. There Nd is trivalent, with its 4f electrons held in the core, so their levels are left out of the gap.", "check_against_measurements": "This method missed its check: for six elements, differences between mean shifts were 0.32 V off, where 0.25 was allowed and predicting no change gives 0.44. That supports a large change's direction, and not its size. The other quantities are unchecked. No measured shift was compared for Nd. No measured shift was compared for Zr.", "limits": "There is no silicon channel, gate metal or fixed charge, and the layer was put at the interface by hand. The potentials have no explicit long-range electrostatics. PET-MAD's energies favour large dipoles more than r²SCAN's do, so it probably exaggerates differences between layers. The slab's free faces can set its gap. The melt's height is fixed by an assumed volume for each oxide, which the added thickness mostly repeats.", "note": "This is one small glass. Its step scatters from glass to glass by 0.6 to 1.2 V, depending on the layer, so only the mean of many is a prediction. A state's shares are as our DFT code divides it among the atoms, and another division would give other shares.", "caution": "Some of these results are doubtful; see the notes after them.", "zero_of_the_shifts": "The blank only adds HfO₂ to HfO₂, which should shift nothing, yet its vacuum step lies 0.26 ± 0.05 V from that of the stack with no layer, for an unknown cause. So the zero of these shifts is unsure by about that much, and those from the blank were mostly more negative than the measured ones. This layer's mean shift is negative from the blank and positive from the stack with no layer, so the calculation doesn't show which way it moves a threshold.", "threshold_shift_of_all_cells_V": {"mean": -0.208, "standard_error": 0.073, "cells": 128, "mean_from_the_stack_with_no_layer": 0.056}, "r2SCAN": {"vacuum_step_hafnia_less_silica_eV": -0.795, "slab_gap_eV": 3.448, "highest_filled_state_shares": {"O": 0.95, "Si": 0.0, "Hf": 0.05, "Zr": 0.0, "Nd": 0.0}, "lowest_empty_state_shares": {"O": 0.36, "Si": 0.01, "Hf": 0.16, "Zr": 0.45, "Nd": 0.02}, "threshold_shift_V": -0.181, "largest_force_left_eV_per_angstrom": 0.094, "dopants": {"Nd": {"effective_coordination_number": 5.34, "oxygen_bond_angstrom": 2.417, "share_of_its_oxygens_on_Si": 0.0, "share_of_its_oxygens_on_Hf": 1.0}, "Zr": {"effective_coordination_number": 5.0, "oxygen_bond_angstrom": 2.069, "share_of_its_oxygens_on_Si": 0.37, "share_of_its_oxygens_on_Hf": 0.59}}, "Si_O_Si_bridges": 44, "oxygens_on_one_Si": 9, "O_O_bonds": 0}, "structure_from_the_learned_potentials": {"cell_angstrom": [10.5, 10.5, 29.0], "elements": "O O O O O O Si O Si Si Si O O O O O Si Si Si O O O O O O Si Si Si O O O Si O O O O Si O O O O Si O O O O Si Si O O Si Si O O Si O O O O O Si Si Si Si O O O Si O O O Si O O Hf O O Hf O Hf O O O Hf O Hf O O O O Hf O Hf Hf Hf Hf O O O O O O Hf O O O Hf O Hf O O O O Hf O O Hf Hf O O O Hf O O Hf O Hf O O O Hf Hf O O O Hf Hf O O O O Hf O O O Zr O Zr O O Nd O O O O Zr O O O O Zr Nd O O O Zr Zr", "tags": "10111001101101000101001001100010000101111001000010001111001111100101010121112212222122111221211121121122211112112222121221122112211122122111222111111111111111111111111", "positions_angstrom": [[7.894, 2.311, 10.005], [5.072, 6.774, 6.301], [5.616, 6.081, 9.749], [8.38, 1.98, 12.614], [2.417, 7.118, 12.758], [7.881, 7.636, 5.964], [1.552, 8.604, 6.306], [6.41, 8.536, 10.661], [4.099, 5.568, 9.649], [4.148, 9.952, 6.139], [7.376, 9.819, 10.738], [3.018, 7.877, 15.112], [2.979, 3.093, 6.208], [3.472, 0.62, 10.225], [3.766, 5.393, 8.031], [9.77, 1.144, 8.396], [4.413, 2.364, 6.44], [8.183, 6.108, 11.922], [8.202, 1.289, 8.799], [3.995, 4.224, 10.59], [1.189, 4.68, 7.79], [5.832, 3.13, 6.132], [0.771, 8.24, 11.578], [2.469, 7.542, 7.171], [9.342, 5.638, 5.243], [1.726, 6.896, 11.017], [3.506, 8.04, 13.574], [9.357, 4.074, 5.689], [6.7, 7.83, 8.155], [0.802, 9.751, 7.17], [3.239, 6.698, 10.441], [0.252, 5.694, 8.651], [4.373, 0.968, 5.591], [9.897, 6.681, 7.65], [2.63, 5.498, 5.708], [8.952, 4.678, 11.965], [3.447, 0.871, 8.593], [6.609, 0.519, 11.505], [0.49, 9.749, 9.638], [6.118, 3.142, 11.747], [0.998, 6.787, 9.551], [7.42, 2.819, 6.412], [1.883, 1.278, 8.41], [3.766, 2.348, 12.548], [0.444, 3.66, 5.601], [4.423, 2.023, 8.028], [1.805, 4.212, 6.333], [0.62, 0.262, 8.409], [8.022, 6.609, 10.366], [3.784, 10.035, 7.731], [9.432, 7.019, 6.11], [6.34, 7.835, 6.578], [3.424, 9.564, 12.992], [10.094, 4.62, 9.676], [6.688, 7.262, 9.674], [6.104, 5.735, 15.311], [8.34, 2.939, 5.003], [7.462, 1.465, 7.345], [6.809, 5.872, 12.679], [0.872, 5.653, 11.794], [4.597, 3.633, 12.004], [10.38, 4.429, 11.246], [5.631, 5.914, 13.764], [3.541, 6.37, 6.756], [8.438, 3.956, 7.087], [7.678, 10.321, 9.236], [2.795, 9.296, 5.434], [7.24, 2.036, 11.495], [5.598, 9.187, 6.014], [8.868, 9.529, 11.368], [0.24, 7.899, 5.567], [10.464, 9.594, 11.127], [7.835, 3.093, 21.978], [6.764, 9.737, 19.253], [4.723, 6.495, 19.319], [3.063, 10.476, 15.972], [7.834, 10.094, 21.979], [3.996, 1.339, 22.476], [6.803, 3.502, 19.011], [1.331, 6.588, 23.571], [7.878, 1.341, 23.936], [10.363, 6.59, 22.177], [10.362, 3.09, 22.179], [8.327, 1.747, 16.113], [2.626, 4.839, 23.947], [1.331, 3.088, 23.571], [2.842, 10.1, 18.708], [6.673, 0.483, 15.738], [9.39, 8.261, 20.397], [7.878, 4.84, 23.934], [6.585, 3.087, 23.565], [4.276, 8.303, 20.267], [9.248, 4.839, 22.463], [4.834, 3.017, 19.317], [6.65, 4.872, 17.043], [8.746, 10.054, 19.603], [0.185, 1.338, 23.992], [6.732, 3.114, 16.075], [0.796, 1.367, 16.964], [5.439, 1.338, 23.997], [4.856, 4.776, 17.84], [9.677, 3.252, 14.903], [1.331, 10.087, 23.572], [0.184, 4.84, 23.993], [2.585, 6.592, 21.99], [5.142, 1.373, 18.042], [3.097, 8.662, 16.92], [8.781, 8.421, 18.084], [10.125, 4.494, 16.356], [10.361, 10.088, 22.18], [0.482, 3.124, 19.348], [4.364, 1.36, 20.408], [5.109, 10.088, 22.184], [6.585, 6.587, 23.565], [2.626, 1.342, 23.948], [5.438, 8.337, 23.996], [1.042, 0.053, 15.49], [9.248, 1.339, 22.464], [8.425, 0.471, 17.674], [2.583, 3.093, 21.988], [7.836, 6.592, 21.978], [8.745, 6.637, 19.326], [5.054, 8.978, 17.482], [2.626, 8.341, 23.945], [3.998, 8.338, 22.474], [3.925, 4.864, 20.216], [8.706, 3.138, 19.539], [5.438, 4.838, 23.996], [7.877, 8.34, 23.933], [8.913, 1.382, 20.359], [4.805, 10.163, 19.418], [1.487, 1.338, 18.728], [0.184, 8.337, 23.993], [5.109, 3.088, 22.184], [9.019, 4.91, 20.304], [6.585, 10.087, 23.566], [9.249, 8.338, 22.463], [10.439, 6.179, 15.228], [2.932, 2.868, 18.588], [8.019, 8.407, 15.667], [5.11, 6.587, 22.182], [3.996, 4.838, 22.475], [2.583, 10.094, 21.989], [1.626, 1.27, 13.996], [4.963, 7.374, 13.51], [7.038, 9.448, 17.038], [0.594, 0.333, 11.962], [10.217, 1.964, 13.32], [0.518, 3.084, 11.816], [3.062, 7.005, 18.299], [4.715, 1.684, 15.908], [0.31, 10.359, 19.417], [9.01, 3.186, 17.505], [4.621, 4.711, 13.25], [9.085, 7.121, 12.786], [1.753, 4.643, 18.94], [8.754, 5.843, 17.244], [1.005, 8.828, 17.023], [0.228, 8.769, 14.61], [0.384, 6.302, 19.042], [0.388, 7.159, 13.506], [1.446, 8.381, 19.882], [1.434, 4.516, 17.045], [9.611, 0.696, 14.923], [6.7, 6.461, 18.807], [2.738, 0.702, 12.104], [9.737, 7.824, 16.357]]}, "structure_after_r2SCAN": {"cell_angstrom": [10.5, 10.5, 29.0], "elements": "O O O O O O Si O Si Si Si O O O O O Si Si Si O O O O O O Si Si Si O O O Si O O O O Si O O O O Si O O O O Si Si O O Si Si O O Si O O O O O Si Si Si Si O O O Si O O O Si O O Hf O O Hf O Hf O O O Hf O Hf O O O O Hf O Hf Hf Hf Hf O O O O O O Hf O O O Hf O Hf O O O O Hf O O Hf Hf O O O Hf O O Hf O Hf O O O Hf Hf O O O Hf Hf O O O O Hf O O O Zr O Zr O O Nd O O O O Zr O O O O Zr Nd O O O Zr Zr", "tags": "10111001101101000101001001100010000101111001000010001111001111100101010121112212222122111221211121121122211112112222121221122112211122122111222111111111111111111111111", "positions_angstrom": [[7.887, 2.321, 9.99], [5.072, 6.774, 6.301], [5.655, 6.065, 9.74], [8.399, 2.004, 12.59], [2.478, 7.165, 12.701], [7.881, 7.636, 5.964], [1.552, 8.604, 6.306], [6.443, 8.521, 10.665], [4.13, 5.58, 9.64], [4.148, 9.952, 6.139], [7.392, 9.818, 10.743], [3.061, 7.915, 15.059], [2.979, 3.093, 6.208], [3.489, 0.638, 10.22], [3.766, 5.393, 8.031], [9.77, 1.144, 8.396], [4.413, 2.364, 6.44], [8.255, 6.129, 11.905], [8.202, 1.289, 8.799], [4.009, 4.247, 10.594], [1.189, 4.68, 7.79], [5.832, 3.13, 6.132], [0.801, 8.252, 11.543], [2.469, 7.542, 7.171], [9.342, 5.638, 5.243], [1.771, 6.917, 10.988], [3.561, 8.082, 13.526], [9.357, 4.074, 5.689], [6.7, 7.83, 8.155], [0.802, 9.751, 7.17], [3.278, 6.74, 10.387], [0.252, 5.694, 8.651], [4.373, 0.968, 5.591], [9.897, 6.681, 7.65], [2.63, 5.498, 5.708], [9.022, 4.697, 11.968], [3.447, 0.871, 8.593], [6.623, 0.523, 11.507], [0.496, 9.74, 9.621], [6.142, 3.159, 11.746], [1.009, 6.785, 9.538], [7.42, 2.819, 6.412], [1.883, 1.278, 8.41], [3.806, 2.388, 12.572], [0.444, 3.66, 5.601], [4.423, 2.023, 8.028], [1.805, 4.212, 6.333], [0.62, 0.262, 8.409], [8.072, 6.607, 10.34], [3.784, 10.035, 7.731], [9.432, 7.019, 6.11], [6.34, 7.835, 6.578], [3.478, 9.612, 12.96], [10.112, 4.618, 9.676], [6.723, 7.252, 9.672], [6.163, 5.812, 15.264], [8.34, 2.939, 5.003], [7.462, 1.465, 7.345], [6.872, 5.905, 12.648], [0.947, 5.658, 11.775], [4.628, 3.67, 12.007], [10.442, 4.445, 11.239], [5.689, 5.969, 13.724], [3.541, 6.37, 6.756], [8.438, 3.956, 7.087], [7.677, 10.324, 9.239], [2.795, 9.296, 5.434], [7.251, 2.041, 11.483], [5.598, 9.187, 6.014], [8.889, 9.538, 11.357], [0.24, 7.899, 5.567], [10.483, 9.602, 11.114], [7.929, 3.202, 21.876], [6.814, 9.849, 19.159], [4.784, 6.593, 19.235], [3.12, 10.532, 15.869], [7.929, 10.204, 21.877], [4.09, 1.449, 22.374], [6.84, 3.604, 18.924], [1.425, 6.698, 23.469], [7.973, 1.451, 23.834], [10.457, 6.7, 22.075], [10.456, 3.2, 22.077], [8.341, 1.832, 16.04], [2.72, 4.948, 23.845], [1.426, 3.198, 23.469], [2.896, 10.181, 18.602], [6.728, 0.531, 15.64], [9.489, 8.372, 20.301], [7.972, 4.95, 23.832], [6.68, 3.197, 23.464], [4.308, 8.411, 20.178], [9.343, 4.949, 22.361], [4.869, 3.11, 19.214], [6.707, 4.942, 16.998], [8.81, 10.158, 19.517], [0.279, 1.448, 23.89], [6.726, 3.184, 16.005], [0.891, 1.479, 16.898], [5.533, 1.447, 23.895], [4.906, 4.923, 17.767], [9.687, 3.318, 14.834], [1.426, 10.197, 23.47], [0.278, 4.949, 23.891], [2.679, 6.702, 21.888], [5.145, 1.471, 17.939], [3.152, 8.737, 16.859], [8.82, 8.522, 18.012], [10.152, 4.56, 16.284], [10.455, 10.198, 22.078], [0.517, 3.243, 19.24], [4.413, 1.463, 20.306], [5.204, 10.198, 22.082], [6.679, 6.697, 23.463], [2.72, 1.452, 23.846], [5.532, 8.447, 23.894], [1.086, 0.118, 15.457], [9.343, 1.449, 22.362], [8.462, 0.557, 17.582], [2.678, 3.203, 21.886], [7.93, 6.702, 21.876], [8.804, 6.745, 19.275], [5.112, 9.031, 17.397], [2.72, 8.45, 23.843], [4.092, 8.448, 22.372], [3.999, 4.969, 20.134], [8.747, 3.243, 19.473], [5.532, 4.948, 23.894], [7.972, 8.45, 23.831], [8.99, 1.487, 20.26], [4.855, 10.261, 19.331], [1.546, 1.451, 18.67], [0.278, 8.447, 23.891], [5.204, 3.198, 22.082], [9.093, 5.01, 20.216], [6.68, 10.197, 23.464], [9.343, 8.448, 22.361], [10.484, 6.235, 15.178], [2.964, 3.006, 18.518], [8.091, 8.475, 15.591], [5.204, 6.697, 22.08], [4.09, 4.948, 22.373], [2.678, 10.204, 21.887], [1.65, 1.327, 13.935], [5.022, 7.428, 13.449], [7.099, 9.506, 16.967], [0.618, 0.343, 11.933], [10.24, 2.007, 13.293], [0.585, 3.09, 11.778], [3.082, 7.103, 18.248], [4.802, 1.688, 15.768], [0.373, 10.463, 19.319], [9.007, 3.277, 17.424], [4.67, 4.768, 13.225], [9.164, 7.146, 12.751], [1.807, 4.773, 18.835], [8.802, 5.927, 17.182], [1.059, 8.918, 16.968], [0.28, 8.83, 14.56], [0.439, 6.442, 18.947], [0.466, 7.213, 13.483], [1.521, 8.488, 19.758], [1.458, 4.623, 16.952], [9.665, 0.757, 14.891], [6.763, 6.569, 18.746], [2.754, 0.75, 12.099], [9.788, 7.878, 16.313]]}, "notes_on_the_results": {"known_limit": "Where our DFT code holds a lanthanide's 4f shell in the core, it uses pslibrary's PAW files with an added f projector. That projector was set by agreement with VASP, so a repeat in VASP isn't wholly independent. "}, "run_times": ["melt and quench of 2 cells with the learned potential PET-MAD, 64 runs (167 atoms): 2,151 to 5,577 s each on 4 vCPUs (AMD EPYC, Intel Xeon).", "r²SCAN relaxation in our DFT code, 128 runs (167 atoms): 138 to 775 s each on 16 vCPUs (AMD EPYC, Intel Xeon).", "HSE06 single point in our DFT code, 4 runs (167 atoms): 468 to 963 s each on 16 vCPUs (AMD EPYC, Intel Xeon)."]}